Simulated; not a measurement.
{"formula": "CaAgAu2", "space_group": "Cmcm", "property": "Mössbauer parameters", "of": {"nucleus": "197Au"}, "method": {"name": "r²SCAN", "program": "dft", "known_error": "Those of linear gold(I) were 11 to 38% too small, and those of square-planar gold(III) up to 1.9 mm/s off, most of all where the measured one is near zero."}, "notes": ["Spin–orbit coupling is left out, which can move the gradients at and beside Au. In our tests it moved some heavy elements' by next to nothing, and Bi's in Bi₂Se₃ by over half.", "The line was fitted to shifts from −1.47 to +2.45 mm/s, so one outside that range may be further off."], "structure": {"cell": {"a": 6.794, "b": 7.477, "c": 6.376}, "sites": [["Ca", "4c", 0, 0.2152, 0.25], ["Ag", "4c", 0, 0.7805, 0.25], ["Au", "8e", 0.2871, 0, 0]], "relaxed_in": "r²SCAN", "starting_structure": "a calculated one from the Alexandria database"}, "values": {"sites": {"Au": {"isomer_shift_mm_per_s": null, "quadrupole_splitting_mm_per_s": 0.95, "Vzz_1e21_V_per_m2": 8.97, "asymmetry": 0.04, "Vzz_axis": "along b"}}}, "ground_state": {"method": "r²SCAN", "program": "dft", "energy_above_hull_meV_per_atom": 61, "magnetic_order": "none"}, "notes_on_the_results": {"notes": ["The parameters are for atoms at rest. Velocities are for the γ ray of 77.3 keV. The splitting has the sign of eQVzz, for the ground level's tabulated quadrupole moment Q of +547 mb (Stone, IAEA, INDC(NDS)-0833, 2021).", "At Au the isomer shift comes out as +4.66 mm/s.", "By Löwdin's projections in the DFT code, Au's d orbitals hold 9.75 electrons, and dxy + dx²−y² − (dxz + dyz)/2 − dz² is 0.00, with z along the axis of Vzz. These counts move charge from anions to cations, so they compare only between sites with like neighbours, and to about 0.03 electron. A positive imbalance makes Vzz more positive, but uneven p orbitals, which aren't counted, often outweigh it.", "The isomer shift is against a source in Pt, from the density at the nucleus by a straight line that is fitted to the measured shifts of 12 sites. It misses those by nearly a fifth of their range, so the shift isn't given as a value."]}, "run_times": {"this_property": ["r²SCAN single point with electric field gradients (8 atoms, 2,560 k-points): 2.8 min on 4 vCPUs (Intel Xeon).", "r²SCAN single point with electric field gradients on a coarser k-mesh as a check (8 atoms, 1,200 k-points): 85 s on 4 vCPUs (Intel Xeon).", "r²SCAN single point (8 atoms, 600 k-points): 50 s on 4 vCPUs (Intel Xeon).", "Together these used 20 vCPU-minutes."]}}